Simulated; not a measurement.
{"formula": "BaCl2·H2O", "space_group": "Pnma", "property": "point defect", "of": {"defect": "O vacancy"}, "method": {"name": "DD-RSH-CAM supercell at one k-point, with the atoms held where r²SCAN left them after a search in PBEsol, and corrected for its size", "program": "VASP 6.6.1, with our DFT code for the band gap and the permittivities, and pydefect 0.10.1 for the correction", "known_error": "Seven anion vacancies' levels were 0.2 eV from measured ones on average."}, "notes": ["Charges from +2 to 0 were calculated, in a supercell of 72 atoms whose images lie 10.2 Å apart. There, at one mean-value k-point, away from Γ, VASP relaxed eight defect structures with PBEsol, and then, with r²SCAN, the best at each charge that the defect held. A relaxation stops, often at its first step in the second functional, once it is predicted to gain under 4 meV more in the first or 8 meV in the second, and that gain is counted. One that runs out of steps may have up to 50 meV left. The size correction (after Kumagai and Oba) uses a static permittivity of 7.0 to 11.5 by axis.", "Only the nearest neighbours are listed, so longer bonds may be left out.", "In our tests on nine oxides of Zn, Cd or main-group metals, DD-RSH-CAM's gap was always wider than the measured one, by 0.7 eV on average. So this gap may be too wide, and levels may lie nearer one edge or both than is given.", "The remaining notes are on the crystal's structure and ground state.", "The gap in r²SCAN is typically 20 to 30% too narrow, by our tests."], "caution": "Some of these results are doubtful; see the notes after them.", "structure": {"cell": {"a": 11, "b": 4.515, "c": 9.124}, "sites": [["Ba", "4c", 0.1916, 0.25, 0.1013], ["O", "4c", 0.1535, 0.25, 0.5912], ["H", "4c", 0.0824, 0.25, 0.6551], ["H", "4c", 0.1185, 0.25, 0.494], ["Cl", "4c", 0.3783, 0.25, 0.8297], ["Cl", "4c", 0.3967, 0.25, 0.377]], "relaxed_in": "r²SCAN", "starting_structure": "a calculated one from the Materials Project"}, "values": {"host_band_gap_eV": 8.63, "stable_charges": [2, 0], "further_charges_may_be_stable": true, "transition_levels": [{"charges": "+2/0", "above_valence_band_eV": 3.22, "below_conduction_band_eV": 5.41}]}, "ground_state": {"method": "r²SCAN", "program": "our DFT code", "energy_above_hull_meV_per_atom": 1, "magnetic_order": "none"}, "notes_on_the_results": {"notes": ["VASP then ran DD-RSH-CAM on three of the defect's structures and on the perfect cell, with the atoms held. Those are the states that were stable in r²SCAN or might become so, and the hybrid hasn't tested any other charge. The valence-band top is the perfect cell's highest level, moved by r²SCAN's step from its k-point to the true top, and the gap of 8.6 eV is DD-RSH-CAM's by our DFT code. DD-RSH-CAM's share of exact exchange falls from 100% at short range to 36% at long range, which is the inverse of the crystal's electronic permittivity, and is half way between at 0.4 Å.", "As the Fermi level rises through the gap, the defect's charge goes from +2 to 0. (+2/0) lies 3.22 eV above the valence-band top and 5.41 eV below the conduction-band bottom. It takes more than one electron at once (negative U), and there the charge +1 lies 1.80 eV higher. No negative state was found to be stable in the gap.", "Counting from the valence-band top, the study from r²SCAN's energies, in HSE06's gap of 6.6 eV, has (+2/0) at 1.83 eV. That puts (+2/0) 4.78 eV below HSE06's conduction-band bottom.", "At a charge of +2, one H atom nearby moves 2.7 Å away from the site, and then has 1 O at 1.05 Å. At a charge of 0, its 2 nearest H (at first 0.97 Å away) move about 0.6 Å inwards.", "At a charge of 0, DD-RSH-CAM leaves a force of 1.6 eV/Å, net of any in the perfect cell, on an atom, so that state might gain up to some tenths of an eV by relaxing.", "No run was made at a negative charge, since the search stops where PBEsol shows no level of the defect's own for more electrons, so such a state isn't ruled out."]}, "run_times": {"this_property": ["Our DFT code, r²SCAN DFPT permittivity and Born charges with their ground state (24 atoms, 24 k-points, further k-points of its own for the field's response): 16 s on 16 vCPUs (AMD EPYC).", "Our DFT code, RPA@r²SCAN dielectric matrix at one q-point with its ground state (24 atoms, 2 k-points, 1,890 empty bands, 150 eV screening cutoff): 90 s on 16 vCPUs (AMD EPYC).", "Our DFT code, DD-RSH-CAM single point (24 atoms, 12 k-points): 78 s on 16 vCPUs (AMD EPYC).", "Our DFT code, DD-RSH-CAM's screened stand-in single point with band energies (24 atoms, 12 k-points, bands at 2 k-points): 1.7 min on 16 vCPUs (Intel Xeon).", "Our DFT code, r²SCAN single point (24 atoms, 24 k-points): 13 s on 4 vCPUs (AMD EPYC).", "Our DFT code, HSE06 single point with band energies (24 atoms, 12 k-points, bands at 2 k-points): 88 s on 16 vCPUs (AMD EPYC).", "Our DFT code, r²SCAN single point with band energies (24 atoms, 48 k-points, bands at 4 k-points): 22 s on 4 vCPUs (AMD EPYC).", "Our DFT code, r²SCAN DFPT Γ-point phonons, permittivity and Born charges with their ground state (24 atoms, 24 k-points, further k-points of its own for the field's response): 49 s on 16 vCPUs (AMD EPYC).", "pydefect, finite-size charge corrections, 8 runs: 2 to 4 s each on 4 vCPUs (AMD EPYC), summing to 20 s.", "Its runs, timed or not, include those on the perfect crystal, and the semilocal search for the defect's structures."]}}